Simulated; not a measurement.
{"material": "amorphous B₆₃Sr₃₇ oxide", "nominal_atomic_percent": {"B": 27.21, "O": 56.8, "Sr": 15.98}, "how_its_cells_were_made": "The learned potential PET-MAD-S 1.6 cooled 6 melts of about 100 atoms (starting temperature 2800 to 3200 K) at 78 to 89 K/ps, with its pressure corrected to DFT's, to 45% of their starting temperature, and then to 300 K in a few ps. VASP, in r²SCAN+rVV10 without spin, then relaxed each glass's atoms and volume at 0 K. Springs kept the hot anions from pairing. So fast a quench leaves more disorder than a real glass has, and the composition may really crystallise or unmix.", "cell": "Number 2 of 6. One cell's values scatter about the glass's.", "atoms_in_the_cell": {"B": 26, "O": 55, "Sr": 16}, "structure": {"method": "A learned potential's quench, last relaxed in r²SCAN+rVV10 by our DFT code.", "cubic_cell_side_angstrom": 10.658, "positions_angstrom": {"B": [[8.5, 3.47, 5.85], [2.46, 4.68, 4.43], [3.66, 0.34, 1.8], [10.6, 3.11, 9.88], [6.89, 0.56, 6.81], [2.27, 2.39, 5.57], [1.34, 5.31, 2.66], [1.27, 9.45, 9.2], [9.48, 8.18, 1.6], [3.01, 9.83, 7.56], [7.22, 5.63, 5.29], [6.3, 6.52, 9.11], [8.61, 6.22, 8.6], [0.87, 0.28, 4.99], [3.4, 8.2, 5.82], [2.54, 6.45, 7.4], [10.55, 9.67, 3.2], [8.2, 10.25, 2.53], [4.32, 5.18, 9.01], [7.4, 9.73, 4.82], [9.04, 4.92, 3.98], [1.32, 3.34, 1.2], [4.89, 6.18, 0.78], [7.01, 1.14, 0.8], [6.62, 2.25, 5.19], [2.49, 1.8, 1.28]], "O": [[8.15, 8.75, 5.25], [4.14, 8.45, 4.74], [8.03, 0.77, 1.73], [4.73, 3.84, 8.78], [7.37, 4.49, 6.06], [6.11, 6.36, 5.34], [1.25, 6.77, 7.32], [3.11, 0.63, 0.53], [1.55, 1.48, 4.77], [3.48, 6.99, 6.5], [6.7, 2.48, 0.73], [9.33, 2.67, 9.93], [3.72, 4.67, 4.04], [0.02, 0.08, 5.96], [2.74, 3.11, 0.73], [4.44, 7.31, 1.4], [4.31, 9.82, 7.88], [1.55, 5.68, 4.03], [1.03, 9.96, 3.94], [6.33, 7.77, 9.6], [10.6, 8.54, 2.41], [8.98, 3.0, 7.05], [6.5, 10.39, 5.73], [8.32, 8.96, 1.78], [3.34, 1.49, 2.53], [2.95, 5.44, 8.25], [6.38, 1.85, 6.59], [5.26, 6.13, 8.31], [7.4, 5.65, 9.17], [3.19, 2.0, 6.43], [9.57, 4.17, 5.03], [8.17, 5.96, 4.32], [10.58, 9.44, 8.99], [7.95, 2.45, 4.89], [9.72, 5.55, 8.93], [1.08, 1.85, 1.42], [8.46, 7.35, 7.87], [7.12, 10.09, 3.52], [4.13, 5.66, 10.38], [9.49, 7.27, 0.65], [9.24, 4.6, 2.73], [7.62, 0.16, 7.84], [4.18, 9.89, 2.25], [0.41, 3.95, 0.27], [9.49, 10.48, 3.26], [5.58, 2.45, 4.4], [6.46, 0.18, 0.0], [1.25, 3.95, 2.5], [6.03, 5.57, 1.28], [2.02, 8.67, 9.99], [1.96, 3.75, 5.38], [2.0, 10.41, 8.34], [0.83, 2.83, 8.86], [2.57, 9.21, 6.36], [1.44, 6.2, 1.71]], "Sr": [[4.25, 0.36, 4.65], [4.49, 9.21, 10.39], [6.27, 7.51, 3.07], [8.49, 4.86, 0.57], [4.95, 3.5, 2.16], [7.08, 2.86, 8.86], [9.89, 2.29, 3.08], [10.24, 8.4, 6.58], [3.13, 2.07, 9.0], [6.17, 8.18, 6.96], [10.03, 1.06, 8.02], [1.09, 6.42, 10.07], [8.23, 9.21, 9.88], [4.76, 4.39, 6.26], [2.55, 8.0, 2.74], [0.25, 4.5, 7.11]]}}, "density": {"method": "The volume that VASP's r²SCAN+rVV10 gave after the learned potential's quench.", "known_error": "It was 4% from the measured density (root mean square) in 45 oxide glasses and dense films.", "g_per_cm3": 3.52}, "thermal_conductivity": {"method": "Calculated by the harmonic theory of Allen and Feldman, in r²SCAN+rVV10 without spin, by our plane-wave PAW DFT code. That relaxed the cell's atoms again at its volume, to 0.003 eV/Å, and found its force constants by perturbation theory, at 500 eV and Γ. They were interpolated to 4×4×4 wavevectors, with the long-ranged forces of the Born charges. A mode's diffusivity sums its couplings to the others by the heat flux, and we gave that sum's delta function a Gaussian's standard deviation of 1.5 meV, which is four spacings of the lower half of the modes. The modes have Bose–Einstein statistics, and the structure is frozen at every temperature. Anharmonicity, the long free paths of sound waves, any electrons' heat and a film's interfaces are left out.", "known_error": "It usually reads low, and it failed its check on films. For about 55 bulk oxide glasses at room temperature, it gave a median 0.8 of the measured value, and 0.65 to 1.1 for eight in ten. About a quarter of those were measured as diffusivities, which we multiplied by our own heat capacities. For 19 oxide and nitride films the median was 0.8 too, but that range was 0.5 to 1.6, and it predicted the changes between one laboratory's films no better than assuming none. In–Zn and In–Ga–Zn oxides read 0.45 to 0.75, and no oxide of Hf or Zr could be checked. Other temperatures are nearly unchecked, and the cold values can be much lower still, as Si₃N₄'s was at 100 K.", "cautions": ["Some of these results are doubtful; see the notes after them."], "at_300_k_w_per_m_k": 0.503, "along_x_y_and_z_at_300_k_w_per_m_k": [0.514, 0.475, 0.52], "by_temperature_w_per_m_k": {"100 K": 0.361, "150 K": 0.428, "200 K": 0.463, "250 K": 0.486, "300 K": 0.503, "400 K": 0.529, "500 K": 0.548, "600 K": 0.563}, "notes_on_the_results": {"cautions": ["In this cell, some interpolated modes away from Γ are imaginary, and are left out."]}}, "dielectric_response": {"method": "Perturbation theory in r²SCAN+rVV10 by our DFT code, on a shifted 2×2×2 mesh, with the ions' part from the harmonic modes at Γ. One soft mode can dominate that part in a cell.", "known_error": "These weren't themselves checked against measurements. In 356 oxide cells both constants were a median 2% above those of a method in VASP, whose static constant erred by about 25% against measured oxides. That one was 1.6 to 1.8 times too high for five of nine films with much La or Zr, and only 0.4 to 0.6 of the four highest measured constants, those of Nb₂O₅, SrTa₂O₆, LaLuO₃ and a bismuth borate.", "electronic_dielectric_constant": 2.7, "static_dielectric_constant": 9.47, "mean_born_charges_e": {"B": 2.1, "O": -1.71, "Sr": 2.47}}, "run_times": ["r²SCAN+rVV10 relaxation, perturbation theory with a field and Allen–Feldman sums in our DFT code (97 atoms): 358 s on 16 vCPUs (AMD EPYC)."]}